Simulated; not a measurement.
{"material": "amorphous SiO₂/largely crystalline HfO₂ with an oxide layer of 75% Ta and 25% P", "family": "dipole layers between amorphous silica and largely crystalline hafnia", "design": {"dopant": "Ta", "codopant": "P", "share": 25}, "added_cations_1e14_per_cm2": {"P": 1.81, "Ta": 5.44}, "method": "Learned potentials made this structure. NEP89 quenched the two films, and PET-MAD relaxed them, and then, with every mass set to 25 u, melted the middle of the stack at 5000 K, held it at 3200 K for 4.5 ps, cooled it to 1400 K in 9 ps and then to 100 K, and relaxed it. r²SCAN at 500 eV (PAW, Γ point, dipole correction) then relaxed it for up to 12 steps, towards 0.12 eV/Å. Atoms tagged 0 stayed where the potentials put them, and those tagged 2 moved as one body. The undoped stacks' and crystalline oxides' values were calculated beforehand in the DFT code, with the same PAW files. A threshold shift is the vacuum step of a blank, which is the same stack with a layer of HfO₂, less this stack's. In trials with P alone, no chain of bonds joined the silica to the hafnia in 3 of 16 cells. The shift of such a cell is that of two separate faces with the oxide between them, and not of a bonded gate stack.", "check_against_measurements": "This method missed its check: for six elements, differences between mean shifts were 0.32 V off, where 0.25 was allowed and predicting no change gives 0.44. That supports a large change's direction, and not its size. The other quantities are unchecked.", "limits": "There is no silicon channel, gate metal or fixed charge, and the layer was put at the interface by hand. The potentials have no explicit long-range electrostatics. PET-MAD's energies favour large dipoles more than r²SCAN's do, so it probably exaggerates differences between layers. The slab's free faces can set its gap. The melt's height is fixed by an assumed volume for each oxide, which the added thickness mostly repeats.", "note": "This is one small glass. Its step scatters from glass to glass by 0.6 to 1.2 V, depending on the layer, so only the mean of many is a prediction. A state's shares are as the DFT code divides it among the atoms, and another division would give other shares.", "zero_of_the_shifts": "The blank only adds HfO₂ to HfO₂, which should shift nothing, yet its vacuum step lies 0.26 ± 0.05 V from that of the stack with no layer, for an unknown cause. So the zero of these shifts is unsure by about that much, and those from the blank were mostly more negative than the measured ones. This layer's mean shift is negative from the blank and positive from the stack with no layer, so the calculation doesn't show which way it moves a threshold.", "threshold_shift_of_all_cells_V": {"mean": -0.209, "standard_error": 0.077, "cells": 125, "mean_from_the_stack_with_no_layer": 0.042}, "r2SCAN": {"vacuum_step_hafnia_less_silica_eV": 0.003, "slab_gap_eV": 3.592, "highest_filled_state_shares": {"Si": 0.0, "O": 0.95, "Hf": 0.05, "Ta": 0.0, "P": 0.0}, "lowest_empty_state_shares": {"Si": 0.0, "O": 0.34, "Hf": 0.04, "Ta": 0.61, "P": 0.01}, "threshold_shift_V": -1.531, "largest_force_left_eV_per_angstrom": 0.095, "dopants": {"P": {"effective_coordination_number": 3.91, "oxygen_bond_angstrom": 1.534, "share_of_its_oxygens_on_Si": 0.14, "share_of_its_oxygens_on_Hf": 0.29}, "Ta": {"effective_coordination_number": 4.77, "oxygen_bond_angstrom": 1.92, "share_of_its_oxygens_on_Si": 0.2, "share_of_its_oxygens_on_Hf": 0.52}}, "Si_O_Si_bridges": 45, "oxygens_on_one_Si": 6, "O_O_bonds": 0}, "structure_from_the_learned_potentials": {"cell_angstrom": [10.5, 10.5, 30.0], "elements": "Si O O O O O O O O O Si O Si O O Si Si Si O O O O Si O O O O O Si O O Si O O O Si Si O O O O O O O O Si O Si O O Si Si Si O Si Si Si Si O O Si O O Si O O O Si O O Si O O O Hf Hf Hf O O Hf Hf O O O O Hf O O O Hf O O Hf O O O Hf O O Hf Hf Hf O Hf O O O O Hf O Hf O O O Hf Hf O O O O Hf O Hf O Hf O O O O Hf O O O O O O O Hf O O O O Hf Hf O O O O O Ta Ta O O O O P O O O Ta O O O O O O Ta O O P Ta Ta", "tags": "1011111110001011000010010010010011111100010010001011111110001100110001112112111111112222111212121212212112212222211121222121221212221121112112221111111111111111111111111111", "positions_angstrom": [[6.828, 4.275, 11.633], [1.604, 3.578, 8.668], [9.082, 1.375, 9.881], [1.138, 2.588, 10.921], [7.909, 5.458, 11.795], [7.817, 9.634, 9.913], [7.408, 0.595, 11.965], [5.8, 4.643, 10.426], [5.304, 10.079, 10.699], [5.848, 6.997, 9.031], [1.526, 3.075, 7.135], [8.261, 9.441, 5.404], [8.533, 1.629, 11.403], [1.726, 1.472, 7.07], [9.928, 6.952, 11.778], [0.386, 8.238, 11.721], [8.939, 3.014, 6.05], [4.393, 4.19, 7.077], [9.164, 0.213, 7.527], [5.529, 4.785, 6.019], [3.393, 1.272, 10.426], [5.599, 0.946, 6.232], [9.341, 0.075, 5.909], [10.485, 9.353, 12.785], [7.541, 5.536, 7.588], [2.897, 3.779, 6.471], [3.151, 2.935, 12.582], [0.413, 10.182, 5.647], [8.28, 0.438, 8.847], [1.868, 7.542, 11.941], [4.138, 5.215, 8.31], [7.196, 8.347, 6.036], [10.018, 4.664, 10.241], [7.011, 7.463, 14.433], [0.326, 8.98, 10.264], [0.248, 0.418, 13.136], [1.604, 8.72, 9.303], [6.165, 4.001, 13.097], [1.435, 9.415, 7.887], [3.192, 10.084, 5.999], [8.231, 4.339, 5.347], [9.74, 1.476, 12.437], [5.116, 2.912, 7.773], [6.744, 0.899, 8.562], [8.513, 6.753, 9.645], [7.1, 5.345, 6.029], [7.702, 2.66, 7.074], [7.386, 6.855, 8.532], [2.897, 9.3, 10.062], [7.171, 6.848, 5.348], [0.999, 3.976, 10.125], [4.944, 5.781, 9.618], [2.407, 1.858, 11.612], [7.737, 3.007, 11.273], [4.038, 10.386, 9.791], [9.139, 5.904, 10.854], [6.793, 9.827, 11.19], [1.708, 10.411, 6.631], [7.702, 8.119, 7.565], [9.097, 1.572, 5.258], [2.6, 3.892, 13.789], [3.212, 5.4, 13.731], [4.488, 10.1, 8.228], [6.295, 1.896, 7.371], [1.82, 7.106, 9.328], [1.757, 0.731, 12.603], [5.653, 8.899, 6.054], [4.717, 10.113, 6.619], [10.487, 3.394, 6.561], [1.964, 5.023, 10.886], [2.426, 6.55, 10.76], [4.024, 6.522, 10.71], [4.755, 5.936, 24.742], [1.303, 6.064, 21.086], [4.24, 6.242, 18.576], [6.194, 9.439, 23.215], [7.434, 5.592, 17.814], [4.237, 6.91, 20.419], [1.438, 2.832, 18.559], [9.902, 3.189, 18.125], [2.577, 7.873, 20.69], [5.59, 4.707, 18.522], [6.631, 4.852, 15.992], [3.952, 6.368, 16.474], [2.314, 5.938, 24.69], [0.944, 2.438, 23.21], [10.006, 9.438, 24.741], [5.079, 0.689, 22.924], [8.405, 6.147, 19.547], [7.464, 0.532, 20.474], [9.316, 1.146, 19.957], [10.328, 7.688, 22.927], [5.962, 0.372, 16.704], [5.08, 7.687, 22.928], [9.341, 4.828, 17.025], [10.33, 4.189, 22.926], [10.308, 10.013, 19.518], [2.314, 2.439, 24.683], [6.502, 8.725, 12.43], [8.86, 4.187, 24.319], [6.197, 2.438, 23.22], [8.123, 4.408, 20.651], [10.006, 5.938, 24.741], [7.069, 7.623, 20.338], [6.639, 5.8, 21.171], [5.08, 4.187, 22.927], [2.355, 0.686, 22.728], [7.743, 10.086, 16.716], [0.945, 5.939, 23.215], [2.314, 9.442, 24.688], [3.608, 4.186, 24.316], [7.565, 2.441, 24.697], [7.608, 4.184, 22.734], [6.358, 9.442, 21.082], [5.485, 2.782, 19.14], [1.637, 4.188, 20.411], [7.607, 0.694, 22.735], [4.029, 2.244, 20.318], [7.606, 7.688, 22.734], [4.755, 9.437, 24.739], [3.608, 0.686, 24.313], [10.085, 4.068, 20.014], [6.194, 5.937, 23.217], [6.197, 7.191, 18.583], [3.609, 7.686, 24.317], [7.564, 9.442, 24.688], [8.531, 9.132, 19.849], [2.358, 4.19, 22.729], [0.879, 9.355, 21.04], [8.859, 7.688, 24.317], [10.008, 2.437, 24.739], [10.328, 0.688, 22.923], [2.916, 4.866, 19.058], [2.587, 7.936, 18.536], [4.755, 2.436, 24.742], [6.75, 2.529, 20.907], [0.956, 4.02, 13.777], [2.72, 0.819, 20.67], [7.565, 5.939, 24.69], [6.411, 0.97, 18.692], [1.325, 2.307, 21.167], [2.357, 7.688, 22.733], [0.944, 9.438, 23.214], [8.86, 0.688, 24.318], [5.916, 9.761, 14.746], [8.789, 3.554, 14.614], [9.538, 1.42, 17.238], [2.34, 8.551, 15.687], [6.368, 1.979, 15.575], [6.962, 3.56, 14.784], [2.471, 2.496, 16.914], [4.314, 9.823, 17.264], [10.446, 0.534, 14.72], [1.289, 6.058, 15.444], [9.162, 8.704, 15.021], [8.401, 7.416, 15.226], [8.058, 7.199, 16.672], [4.266, 2.233, 17.532], [3.555, 9.567, 20.902], [3.023, 6.85, 15.023], [1.848, 0.086, 18.946], [9.149, 6.229, 14.627], [2.104, 0.778, 16.459], [0.678, 3.383, 16.342], [4.604, 7.778, 13.937], [0.13, 9.385, 17.49], [10.394, 4.738, 15.234], [7.82, 3.626, 18.772], [3.046, 3.256, 15.233], [5.94, 8.515, 13.898], [2.502, 9.476, 17.367], [9.554, 10.331, 16.26]]}, "structure_after_r2SCAN": {"cell_angstrom": [10.5, 10.5, 30.0], "elements": "Si O O O O O O O O O Si O Si O O Si Si Si O O O O Si O O O O O Si O O Si O O O Si Si O O O O O O O O Si O Si O O Si Si Si O Si Si Si Si O O Si O O Si O O O Si O O Si O O O Hf Hf Hf O O Hf Hf O O O O Hf O O O Hf O O Hf O O O Hf O O Hf Hf Hf O Hf O O O O Hf O Hf O O O Hf Hf O O O O Hf O Hf O Hf O O O O Hf O O O O O O O Hf O O O O Hf Hf O O O O O Ta Ta O O O O P O O O Ta O O O O O O Ta O O P Ta Ta", "tags": "1011111110001011000010010010010011111100010010001011111110001100110001112112111111112222111212121212212112212222211121222121221212221121112112221111111111111111111111111111", "positions_angstrom": [[6.883, 4.264, 11.601], [1.604, 3.578, 8.668], [9.13, 1.382, 9.829], [1.253, 2.592, 10.908], [7.922, 5.484, 11.765], [7.877, 9.63, 9.863], [7.432, 0.651, 11.87], [5.828, 4.625, 10.409], [5.354, 9.945, 10.717], [5.848, 6.997, 9.031], [1.526, 3.075, 7.135], [8.261, 9.441, 5.404], [8.6, 1.656, 11.349], [1.726, 1.472, 7.07], [9.945, 6.971, 11.751], [0.417, 8.24, 11.678], [8.939, 3.014, 6.05], [4.393, 4.19, 7.077], [9.164, 0.213, 7.527], [5.529, 4.785, 6.019], [3.502, 1.251, 10.319], [5.599, 0.946, 6.232], [9.341, 0.075, 5.909], [10.534, 9.42, 12.662], [7.541, 5.536, 7.588], [2.897, 3.779, 6.471], [3.462, 2.867, 12.397], [0.413, 10.182, 5.647], [8.28, 0.438, 8.847], [1.894, 7.538, 11.907], [4.138, 5.215, 8.31], [7.196, 8.347, 6.036], [10.062, 4.667, 10.26], [7.489, 7.416, 14.322], [0.345, 8.931, 10.201], [0.381, 0.458, 13.03], [1.646, 8.7, 9.282], [6.328, 3.915, 13.082], [1.435, 9.415, 7.887], [3.192, 10.084, 5.999], [8.231, 4.339, 5.347], [9.811, 1.487, 12.376], [5.116, 2.912, 7.773], [6.744, 0.899, 8.562], [8.544, 6.741, 9.609], [7.1, 5.345, 6.029], [7.702, 2.66, 7.074], [7.386, 6.855, 8.532], [2.924, 9.282, 10.062], [7.171, 6.848, 5.348], [1.041, 3.98, 10.137], [4.963, 5.766, 9.618], [2.557, 1.85, 11.518], [7.841, 3.049, 11.178], [4.106, 10.327, 9.798], [9.164, 5.914, 10.839], [6.884, 9.816, 11.156], [1.708, 10.411, 6.631], [7.702, 8.119, 7.565], [9.097, 1.572, 5.258], [3.02, 3.82, 13.648], [3.591, 5.335, 13.518], [4.488, 10.1, 8.228], [6.295, 1.896, 7.371], [1.89, 7.091, 9.289], [1.889, 0.73, 12.491], [5.653, 8.899, 6.054], [4.717, 10.113, 6.619], [10.487, 3.394, 6.561], [2.017, 5.025, 10.87], [2.469, 6.549, 10.738], [4.063, 6.52, 10.712], [5.391, 5.734, 24.534], [1.939, 5.842, 20.87], [4.793, 6.052, 18.365], [6.83, 9.237, 23.008], [7.984, 5.438, 17.68], [4.737, 6.62, 20.225], [2.004, 2.603, 18.383], [10.482, 3.034, 17.968], [3.145, 7.683, 20.48], [6.154, 4.532, 18.332], [7.134, 4.763, 15.869], [4.423, 6.206, 16.28], [2.949, 5.736, 24.483], [1.579, 2.236, 23.002], [10.642, 9.236, 24.534], [5.715, 0.487, 22.716], [9.037, 5.995, 19.375], [8.045, 0.364, 20.303], [9.89, 1.004, 19.867], [10.964, 7.486, 22.72], [6.406, 0.308, 16.585], [5.716, 7.485, 22.721], [9.838, 4.667, 16.864], [10.965, 3.987, 22.718], [10.883, 9.897, 19.35], [2.949, 2.236, 24.476], [6.839, 8.665, 12.345], [9.495, 3.984, 24.111], [6.832, 2.236, 23.012], [8.774, 4.253, 20.484], [10.642, 5.735, 24.534], [7.7, 7.45, 20.17], [7.25, 5.607, 20.96], [5.715, 3.985, 22.72], [2.991, 0.484, 22.52], [8.189, 9.971, 16.579], [1.58, 5.737, 23.008], [2.949, 9.24, 24.481], [4.243, 3.984, 24.108], [8.2, 2.239, 24.49], [8.243, 3.981, 22.527], [6.963, 9.25, 20.883], [6.065, 2.635, 19.003], [2.292, 3.973, 20.202], [8.243, 0.491, 22.527], [4.56, 2.133, 20.133], [8.242, 7.486, 22.526], [5.39, 9.235, 24.532], [4.243, 0.484, 24.106], [10.723, 3.92, 19.822], [6.829, 5.735, 23.01], [6.756, 7.011, 18.45], [4.244, 7.484, 24.11], [8.2, 9.239, 24.481], [9.132, 8.981, 19.649], [2.993, 3.987, 22.522], [1.475, 9.177, 20.833], [9.494, 7.485, 24.11], [10.643, 2.234, 24.531], [10.964, 0.485, 22.716], [3.489, 4.612, 18.724], [3.135, 7.768, 18.329], [5.39, 2.233, 24.534], [7.308, 2.333, 20.742], [1.38, 3.889, 13.652], [3.327, 0.624, 20.479], [8.2, 5.737, 24.483], [6.96, 0.83, 18.542], [1.918, 2.101, 20.958], [2.992, 7.485, 22.526], [1.58, 9.236, 23.006], [9.496, 0.485, 24.111], [6.321, 9.68, 14.648], [9.216, 3.522, 14.394], [10.051, 1.241, 17.214], [2.799, 8.44, 15.499], [6.944, 1.879, 15.439], [7.394, 3.487, 14.637], [3.049, 2.379, 16.749], [4.816, 9.673, 17.114], [10.715, 0.563, 14.624], [1.728, 5.931, 15.322], [9.672, 8.582, 14.914], [8.887, 7.306, 15.106], [8.569, 7.073, 16.552], [4.874, 2.03, 17.33], [4.158, 9.369, 20.652], [3.448, 6.733, 14.881], [2.412, -0.065, 18.759], [9.61, 6.127, 14.474], [2.662, 0.676, 16.268], [1.201, 3.259, 16.204], [5.055, 7.648, 13.84], [0.662, 9.253, 17.322], [10.839, 4.609, 15.11], [8.398, 3.473, 18.642], [3.558, 3.181, 15.052], [6.36, 8.421, 13.832], [3.005, 9.333, 17.201], [9.989, 10.191, 16.159]]}, "run_times": ["melt and quench of 2 cells with the learned potential PET-MAD, 64 runs (172 atoms): 3,131 to 8,071 s each on 4 vCPUs (AMD EPYC).", "r²SCAN relaxation, 128 runs (172 atoms): 114 to 1,486 s each on 16 vCPUs (AMD EPYC, Intel Xeon).", "HSE06 single point, 4 runs (172 atoms): 612 to 1,026 s each on 16 vCPUs (AMD EPYC, Intel Xeon)."]}